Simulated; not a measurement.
{"material": "amorphous SiO₂/largely crystalline HfO₂ with an oxide layer of 75% Sn and 25% Lu", "family": "dipole layers between amorphous silica and largely crystalline hafnia", "design": {"dopant": "Lu", "codopant": "Sn", "share": 75}, "added_cations_1e14_per_cm2": {"Lu": 1.81, "Sn": 5.44}, "method": "Learned potentials made this structure. NEP89 quenched the two films, and PET-MAD relaxed them, and then, with every mass set to 25 u, melted the middle of the stack at 5000 K, held it at 3200 K for 4.5 ps, cooled it to 1400 K in 9 ps and then to 100 K, and relaxed it. r²SCAN at 500 eV (PAW, Γ point, dipole correction) then relaxed it for up to 12 steps, towards 0.12 eV/Å. Atoms tagged 0 stayed where the potentials put them, and those tagged 2 moved as one body. The undoped stacks' and crystalline oxides' values were calculated beforehand in the DFT code, with the same PAW files. A threshold shift is the vacuum step of a blank, which is the same stack with a layer of HfO₂, less this stack's.", "check_against_measurements": "This method missed its check: for six elements, differences between mean shifts were 0.32 V off, where 0.25 was allowed and predicting no change gives 0.44. That supports a large change's direction, and not its size. The other quantities are unchecked. No measured shift was compared for Lu. No measured shift was compared for Sn.", "limits": "There is no silicon channel, gate metal or fixed charge, and the layer was put at the interface by hand. The potentials have no explicit long-range electrostatics. PET-MAD's energies favour large dipoles more than r²SCAN's do, so it probably exaggerates differences between layers. The slab's free faces can set its gap. The melt's height is fixed by an assumed volume for each oxide, which the added thickness mostly repeats.", "note": "This is one small glass. Its step scatters from glass to glass by 0.6 to 1.2 V, depending on the layer, so only the mean of many is a prediction. A state's shares are as the DFT code divides it among the atoms, and another division would give other shares.", "zero_of_the_shifts": "The blank only adds HfO₂ to HfO₂, which should shift nothing, yet its vacuum step lies 0.26 ± 0.05 V from that of the stack with no layer, for an unknown cause. So the zero of these shifts is unsure by about that much, and those from the blank were mostly more negative than the measured ones. This layer's mean shift is negative from the blank and positive from the stack with no layer, so the calculation doesn't show which way it moves a threshold.", "threshold_shift_of_all_cells_V": {"mean": -0.09, "standard_error": 0.071, "cells": 122, "mean_from_the_stack_with_no_layer": 0.162}, "r2SCAN": {"vacuum_step_hafnia_less_silica_eV": 0.23, "slab_gap_eV": 1.342, "highest_filled_state_shares": {"Si": 0.0, "O": 0.94, "Hf": 0.05, "Sn": 0.0, "Lu": 0.0}, "lowest_empty_state_shares": {"Si": 0.03, "O": 0.57, "Hf": 0.02, "Sn": 0.37, "Lu": 0.02}, "threshold_shift_V": -1.77, "largest_force_left_eV_per_angstrom": 0.492, "dopants": {"Lu": {"effective_coordination_number": 3.17, "oxygen_bond_angstrom": 2.088, "share_of_its_oxygens_on_Si": 0.62, "share_of_its_oxygens_on_Hf": 0.25}, "Sn": {"effective_coordination_number": 4.93, "oxygen_bond_angstrom": 2.022, "share_of_its_oxygens_on_Si": 0.23, "share_of_its_oxygens_on_Hf": 0.69}}, "Si_O_Si_bridges": 40, "oxygens_on_one_Si": 16, "O_O_bonds": 0}, "structure_from_the_learned_potentials": {"cell_angstrom": [10.5, 10.5, 30.0], "elements": "Si O Si O O O O Si Si Si O Si Si O O O O O Si O O O Si Si O O Si O O Si Si O Si O O O O O Si O O Si O O O O O Si Si O O O O Si Si O O O O O O Si Si O O O O Si O Si O O O Hf Hf O Hf Hf O Hf Hf O O O O O O O O O Hf Hf Hf O O O O O O O Hf Hf Hf Hf O O O O Hf O O O Hf O O Hf O O O O O Hf O O O O O Hf O O O O Hf O Hf Hf Hf Hf O O O O O Hf O O Sn Sn O O O O O Sn Lu Sn O Sn Sn O O O O O Lu O O", "tags": "11111001000011011001110101010110000100111000010100101100000111001011101122211121121121111122211112121112121211111212221211212212111211111211122111111111111111111111111", "positions_angstrom": [[6.372, 6.995, 9.811], [4.081, 3.812, 18.527], [3.809, 10.429, 18.16], [10.065, 2.908, 10.773], [6.934, 0.669, 9.57], [4.228, 0.771, 6.252], [3.615, 0.023, 8.607], [0.3, 6.632, 10.434], [8.544, 1.323, 6.368], [1.654, 8.799, 6.872], [7.317, 7.693, 6.349], [6.32, 3.353, 6.404], [8.191, 6.097, 11.931], [4.78, 2.459, 10.402], [10.498, 6.438, 8.793], [6.791, 6.131, 11.117], [1.403, 7.648, 11.08], [3.289, 8.769, 6.703], [4.272, 9.977, 7.222], [6.666, 8.523, 10.043], [9.332, 6.886, 11.077], [8.344, 1.891, 12.321], [1.027, 1.058, 6.083], [6.001, 3.082, 9.436], [3.034, 5.487, 8.269], [3.652, 4.89, 10.97], [7.544, 6.204, 6.992], [1.39, 10.177, 13.824], [8.376, 9.32, 8.232], [5.007, 3.984, 14.217], [3.802, 3.273, 11.48], [3.107, 3.1, 7.378], [0.102, 6.146, 7.214], [7.594, 2.522, 5.819], [7.888, 10.376, 5.952], [7.757, 5.737, 16.407], [9.104, 5.886, 6.685], [1.35, 9.315, 8.414], [0.993, 3.616, 10.723], [9.236, 0.054, 10.569], [7.438, 9.795, 17.513], [2.081, 4.222, 7.913], [1.308, 1.248, 7.689], [0.946, 4.78, 6.906], [2.177, 1.953, 5.305], [0.877, 5.211, 11.107], [8.712, 1.345, 8.012], [8.476, 0.292, 12.061], [7.343, 9.203, 6.952], [6.665, 4.953, 6.412], [4.455, 3.1, 12.913], [1.139, 9.95, 5.825], [4.481, 3.316, 15.592], [4.124, 5.472, 9.484], [8.544, 0.18, 9.136], [5.803, 9.532, 7.344], [6.145, 2.661, 7.882], [0.892, 7.412, 6.564], [7.179, 6.339, 8.571], [7.411, 3.236, 10.205], [1.409, 3.576, 9.185], [8.565, 3.149, 11.349], [2.012, 0.276, 8.8], [4.918, 3.121, 5.567], [4.509, 5.499, 13.775], [10.025, 1.533, 5.723], [8.617, 4.559, 12.08], [10.429, 9.485, 14.189], [5.38, 4.557, 9.15], [3.613, 2.255, 6.078], [4.732, 6.945, 9.644], [9.437, 10.02, 13.043], [1.976, 9.578, 22.846], [8.982, 7.907, 23.976], [0.243, 5.47, 22.368], [1.763, 8.89, 16.329], [8.896, 2.57, 21.787], [3.571, 7.963, 16.033], [8.991, 4.481, 22.873], [4.993, 2.607, 17.42], [5.869, 7.772, 20.238], [7.232, 6.662, 24.104], [4.107, 8.638, 20.471], [7.209, 1.167, 21.638], [5.48, 1.515, 23.55], [1.369, 2.395, 15.138], [6.156, 6.932, 18.344], [9.02, 4.289, 19.365], [1.446, 4.223, 17.713], [6.7, 3.736, 17.649], [3.723, 0.18, 23.383], [7.224, 0.179, 23.395], [5.479, 7.916, 23.97], [7.512, 8.745, 20.44], [3.778, 3.626, 21.343], [4.912, 0.991, 18.704], [7.609, 1.693, 16.22], [3.734, 9.102, 24.686], [0.571, 1.114, 17.558], [8.982, 1.511, 23.566], [8.9, 0.61, 17.277], [0.626, 0.299, 19.591], [1.558, 0.661, 15.889], [3.743, 5.474, 22.366], [8.931, 7.06, 18.475], [1.981, 1.515, 23.548], [7.085, 6.023, 20.437], [1.971, 7.008, 22.169], [7.861, 3.64, 15.834], [3.759, 1.175, 21.63], [10.063, 10.302, 15.585], [0.065, 7.875, 14.036], [2.075, 2.576, 21.715], [5.493, 4.488, 22.863], [9.317, 1.483, 19.23], [0.222, 0.177, 23.393], [5.473, 7.007, 22.164], [3.732, 6.66, 24.107], [6.612, 3.917, 14.283], [0.228, 9.097, 24.695], [2.21, 2.923, 11.557], [7.053, 8.021, 16.887], [7.222, 9.1, 24.695], [1.609, 2.127, 19.749], [1.992, 4.485, 22.865], [0.233, 6.656, 24.113], [7.191, 3.573, 21.356], [7.247, 5.472, 22.366], [0.2, 3.537, 21.269], [9.676, 3.256, 16.896], [2.47, 10.013, 19.056], [5.481, 9.58, 22.834], [0.204, 7.901, 17.259], [0.206, 6.31, 20.561], [10.5, 3.17, 18.793], [9.344, 7.867, 20.287], [5.474, 2.535, 21.848], [1.978, 7.91, 23.975], [4.082, 9.789, 11.547], [9.982, 9.416, 18.432], [0.161, 0.973, 21.55], [8.985, 7.004, 22.168], [8.976, 9.574, 22.849], [2.277, 7.949, 20.328], [4.416, 9.038, 17.555], [1.698, 7.189, 18.508], [9.255, 6.46, 14.893], [0.713, 4.164, 15.716], [0.523, 8.991, 20.653], [8.872, 8.073, 16.01], [1.686, 0.518, 10.324], [3.302, 7.88, 13.948], [3.413, 6.079, 20.253], [5.767, 10.109, 10.755], [2.498, 6.167, 12.924], [2.91, 5.393, 18.408], [9.41, 4.457, 14.661], [5.438, 7.482, 13.412], [7.624, 5.392, 18.538], [7.001, 10.198, 12.273], [3.362, 0.83, 16.81], [1.608, 5.054, 14.204], [0.214, 6.137, 16.285], [3.502, 6.187, 16.707], [2.065, 9.623, 11.828], [5.649, 7.965, 15.422], [7.937, 6.737, 13.386]]}, "structure_after_r2SCAN": {"cell_angstrom": [10.5, 10.5, 30.0], "elements": "Si O Si O O O O Si Si Si O Si Si O O O O O Si O O O Si Si O O Si O O Si Si O Si O O O O O Si O O Si O O O O O Si Si O O O O Si Si O O O O O O Si Si O O O O Si O Si O O O Hf Hf O Hf Hf O Hf Hf O O O O O O O O O Hf Hf Hf O O O O O O O Hf Hf Hf Hf O O O O Hf O O O Hf O O Hf O O O O O Hf O O O O O Hf O O O O Hf O Hf Hf Hf Hf O O O O O Hf O O Sn Sn O O O O O Sn Lu Sn O Sn Sn O O O O O Lu O O", "tags": "11111001000011011001110101010110000100111000010100101100000111001011101122211121121121111122211112121112121211111212221211212212111211111211122111111111111111111111111", "positions_angstrom": [[6.339, 7.036, 9.768], [4.415, 3.882, 18.251], [4.102, 10.557, 18.146], [10.064, 2.919, 10.799], [6.969, 0.695, 9.619], [4.228, 0.771, 6.252], [3.615, 0.023, 8.607], [0.336, 6.622, 10.424], [8.544, 1.323, 6.368], [1.654, 8.799, 6.872], [7.317, 7.693, 6.349], [6.32, 3.353, 6.404], [8.184, 6.133, 11.857], [4.752, 2.45, 10.316], [10.498, 6.438, 8.793], [6.728, 6.265, 11.158], [1.481, 7.62, 11.02], [3.289, 8.769, 6.703], [4.272, 9.977, 7.222], [6.633, 8.56, 9.958], [9.367, 6.921, 11.095], [8.288, 1.875, 12.259], [1.027, 1.058, 6.083], [6.0, 3.096, 9.417], [3.034, 5.487, 8.269], [3.688, 4.882, 10.971], [7.544, 6.204, 6.992], [1.644, 10.224, 13.71], [8.376, 9.32, 8.232], [5.317, 3.76, 14.072], [3.819, 3.241, 11.437], [3.107, 3.1, 7.378], [0.102, 6.146, 7.214], [7.594, 2.522, 5.819], [7.888, 10.376, 5.952], [7.984, 5.864, 16.155], [9.104, 5.886, 6.685], [1.35, 9.315, 8.414], [1.001, 3.613, 10.73], [9.29, 0.043, 10.538], [7.771, 10.133, 17.562], [2.081, 4.222, 7.913], [1.308, 1.248, 7.689], [0.946, 4.78, 6.906], [2.177, 1.953, 5.305], [0.881, 5.206, 11.102], [8.712, 1.345, 8.012], [8.554, 0.281, 12.035], [7.343, 9.203, 6.952], [6.665, 4.953, 6.412], [4.596, 2.991, 12.802], [1.139, 9.95, 5.825], [4.786, 3.169, 15.442], [4.128, 5.474, 9.467], [8.544, 0.18, 9.136], [5.803, 9.532, 7.344], [6.145, 2.661, 7.882], [0.892, 7.412, 6.564], [7.179, 6.339, 8.571], [7.406, 3.276, 10.181], [1.425, 3.573, 9.195], [8.548, 3.157, 11.329], [2.012, 0.276, 8.8], [4.918, 3.121, 5.567], [4.87, 5.323, 13.631], [10.025, 1.533, 5.723], [8.569, 4.602, 12.019], [10.654, 9.624, 14.125], [5.396, 4.582, 9.142], [3.613, 2.255, 6.078], [4.702, 6.957, 9.639], [9.634, 10.158, 12.997], [2.212, 9.439, 22.687], [9.218, 7.767, 23.817], [0.479, 5.331, 22.209], [2.101, 8.982, 16.139], [9.127, 2.426, 21.628], [3.952, 8.198, 16.073], [9.228, 4.341, 22.714], [5.38, 2.595, 17.291], [6.015, 7.722, 20.161], [7.469, 6.522, 23.945], [4.27, 8.634, 20.435], [7.465, 1.059, 21.485], [5.716, 1.375, 23.392], [1.73, 2.555, 14.974], [6.382, 7.02, 18.214], [9.354, 4.516, 18.982], [1.739, 4.35, 17.551], [6.99, 3.885, 17.439], [3.959, 0.04, 23.224], [7.46, 0.039, 23.236], [5.716, 7.776, 23.811], [7.679, 8.678, 20.308], [4.026, 3.537, 21.15], [5.192, 1.12, 18.695], [7.751, 1.837, 16.118], [3.971, 8.962, 24.527], [0.945, 1.347, 17.429], [9.219, 1.371, 23.407], [9.25, 0.893, 17.135], [0.91, 0.369, 19.418], [1.883, 0.843, 15.784], [3.979, 5.334, 22.207], [9.107, 7.292, 18.295], [2.218, 1.375, 23.389], [7.302, 5.969, 20.279], [2.207, 6.868, 22.01], [8.168, 3.732, 15.696], [3.983, 1.089, 21.491], [10.375, 10.551, 15.451], [0.253, 7.997, 13.894], [2.338, 2.48, 21.599], [5.729, 4.348, 22.704], [9.624, 1.657, 19.096], [0.458, 0.037, 23.234], [5.709, 6.868, 22.005], [3.968, 6.52, 23.948], [6.914, 3.84, 14.077], [0.464, 8.957, 24.536], [2.231, 2.936, 11.572], [7.555, 8.321, 17.106], [7.458, 8.96, 24.536], [1.92, 2.158, 19.623], [2.228, 4.345, 22.706], [0.469, 6.516, 23.954], [7.448, 3.468, 21.13], [7.484, 5.332, 22.207], [0.396, 3.518, 21.0], [9.953, 3.251, 16.66], [2.739, 10.1, 18.926], [5.718, 9.44, 22.675], [0.593, 8.036, 17.2], [0.468, 6.312, 20.39], [10.845, 3.314, 18.736], [9.545, 7.81, 20.253], [5.719, 2.415, 21.688], [2.215, 7.771, 23.816], [4.123, 9.831, 11.543], [10.343, 9.672, 18.066], [0.42, 0.929, 21.396], [9.221, 6.864, 22.009], [9.212, 9.435, 22.69], [2.475, 7.901, 20.271], [4.786, 9.162, 17.6], [2.077, 7.267, 18.338], [9.498, 6.625, 14.882], [0.988, 4.289, 15.586], [0.695, 8.976, 20.373], [9.162, 8.316, 15.877], [1.684, 0.606, 10.3], [4.086, 7.783, 13.862], [3.709, 6.068, 20.078], [5.827, 10.121, 10.799], [2.797, 6.283, 12.79], [3.271, 5.461, 18.212], [9.724, 4.662, 14.469], [5.941, 6.922, 14.041], [7.813, 5.503, 18.367], [7.139, 10.046, 12.268], [3.714, 0.869, 16.717], [1.997, 5.226, 14.148], [0.482, 6.278, 16.196], [3.935, 6.37, 16.567], [2.1, 9.656, 11.706], [6.136, 8.169, 15.527], [7.883, 6.82, 13.342]]}, "run_times": ["melt and quench of 2 cells with the learned potential PET-MAD, 64 runs (167 atoms): 2,305 to 6,877 s each on 4 vCPUs (AMD EPYC, Intel Xeon).", "r²SCAN relaxation, 128 runs (167 atoms): 154 to 1,148 s each on 16 vCPUs (AMD EPYC, Intel Xeon).", "HSE06 single point, 4 runs (167 atoms): 559 to 958 s each on 16 vCPUs (AMD EPYC, Intel Xeon)."]}